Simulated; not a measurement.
{"formula": "V6FeNi", "space_group": "Pm-3", "property": "magnetic ground state among collinear orders", "method": {"name": "r²SCAN", "program": "dft", "known_error": "On metals of V to Ni other than oxides and halides in our tests, it told rightly whether a magnet has a net moment or is an antiferromagnet in 82 of 96, made strong magnets' net moments 14% too large on average, and gave moments to 13 of 22 that have no magnetic order. Its competing phases and elements may have used one too. Put on one zero, their energies agreed within 0.13 meV per atom in nine of ten, but about one magnetic run in fifty ended in another state."}, "notes": ["The moments are spins alone, and a site's is that within a sphere whose radius is about 0.4 of its atom's shortest bond.", "Plain r²SCAN's moments in the antiferromagnetic metals that we tested were about right where the measured ones are large, but 1 to 2 μB too high where those are about 2 μB or less. Plain r²SCAN also gives moments, small or large, to many metals that have no magnetic order."], "caution": "Some of these results are doubtful; see the notes after them.", "values": {"magnetic_order": "antiferromagnetic", "kind_of_order_is_decided_in_this_method": true, "net_moment_μB_per_formula_unit": 0.0, "site_moments_μB": {"Fe": [1.48, -1.48]}, "list_of_orders": [{"order": "the ground state's order (spins opposed in all of the Fe–Fe pairs at 4.63 Å)", "energy_meV_per_magnetic_atom": -10.5}, {"order": "parallel spins on Fe", "energy_meV_per_magnetic_atom": 0}, {"order": "spins opposed in 1/3 of the Fe–Fe pairs at 4.63 Å", "energy_meV_per_magnetic_atom": 5.6}, {"order": "no moments", "energy_meV_per_magnetic_atom": 21}]}, "structure": {"cell": {"a": 4.635}, "sites": [["V", "6f", 0.2485, 0, 0.5], ["Fe", "1a", 0, 0, 0], ["Ni", "1b", 0.5, 0.5, 0.5]], "relaxed_in": "r²SCAN", "starting_structure": "a calculated one from the Materials Project"}, "ground_state": {"method": "r²SCAN", "program": "dft", "energy_above_hull_meV_per_atom": 0}, "notes_on_the_results": {"notes": ["By their coarse meshes of k-points, the list's energies can be several meV off.", "Spins are opposed in all of the Fe–Fe pairs at 4.64 Å and in none at 6.56 Å. The spins form alternating (111) layers, 2.7 Å apart.", "This is the lowest state found from 20 collinear starts. The list's distances and energies, per Fe, are from rougher runs with fewer k-points, on the structure relaxed from parallel spins. With the two compared states relaxed and with the full k-points, this state lies 8.9 meV per Fe below the state whose large Fe spins are parallel."]}}